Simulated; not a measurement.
{"formula": "La3Rh7Sn2", "space_group": "R-3m", "property": "Bader charges", "method": {"name": "r²SCAN, with Bader's analysis of the density", "program": "our DFT code", "known_error": "In our tests on over 100 crystals, our DFT code's and VASP's mean charges of an element differed by 0.01 e in the median, and by about 0.3 e at most, in perchlorates, where our DFT code's match a calculation with all the electrons."}, "notes": ["Sites are numbered by element in the order of the structure's list, and are given only where an element's atoms differ by 0.05 e or more.", "A Bader charge is not an oxidation state: in a salt it's usually smaller, and in an alloy it also counts how the atoms share the space.", "Our own script averages the atoms' charges, and gives any maximum of the density on a bond between two like atoms of a non-metal or metalloid to those atoms.", "Electrons between the atoms, as in an electride, count as an atom's unless the density has a maximum there.", "The values leave out spin–orbit coupling."], "structure": {"cell": {"a": 5.661, "c": 25.157}, "sites": [["La", "3a", 0, 0, 0], ["La", "6c", 0, 0, 0.1396], ["Rh", "3b", 0, 0, 0.5], ["Rh", "18h", 0.1654, 0.8346, 0.4166], ["Sn", "6c", 0, 0, 0.3332]], "relaxed_in": "r²SCAN", "starting_structure": "a calculated one from the Alexandria database"}, "values": {"mean_charges_e": {"La": 1.44, "Rh": -0.73, "Sn": 0.38}, "charges_of_unlike_sites_e": {"Rh1": -0.56, "Rh2": -0.75}, "mean_basin_volumes_Å3": {"La": 20.9, "Rh": 19.3, "Sn": 17.3}}, "ground_state": {"method": "r²SCAN", "program": "our DFT code", "energy_above_hull_meV_per_atom": 85, "magnetic_order": "none"}, "run_times": {"this_property": ["Our DFT code, r²SCAN single point with Bader charges (12 atoms, 392 k-points): 42 s on 4 vCPUs (AMD EPYC)."]}}